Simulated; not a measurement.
{"material": "Ru₂P on InGaP₂(110)", "family": "metallic compounds on III–V and II–VI semiconductors", "design": {"semiconductor": "InGaP2", "face": "(110)", "contact": "Ru2P"}, "name": "Ru₂P on InGaP₂(110)", "semiconductor": "InGaP2", "semiconductor_face": "(110)", "contact": "Ru2P", "contact_structure": "relaxed from COD 9009203", "contact_space_group": "Pnma", "spin": "none, so any magnetic order is left out", "terminating_element": null, "segregated_element": null, "method": "Periodic cells of alternating semiconductor and contact, each with two interfaces and its own orientation of the contact, which takes the strain. The learned potential PET-MAD chose each cell's endings and arrangement. Our DFT code then relaxed all but the semiconductor's middle in r²SCAN (with that build's own PAW datasets, at 480 eV). That build's own runs of the bulk crystals set its energies and levels against tables of the crystals' lattices, energies of formation and HSE06 band edges. Those tables and the comparison with measurements were made beforehand, with older builds of our DFT code. A barrier joins r²SCAN's Fermi level to the bulk's HSE06 band edges through the electrostatic potential in that middle, with spin–orbit coupling in the valence edge. It and the interface energy are means of the cell's two interfaces. The interface energy is against the bulk semiconductor and the strained contact, whose strain energy is the learned potential's, at the chemical potentials given, which are in the middle of any range that is left free, and against the pure element for any added atoms. That with no reservoir has each cell at the potentials that favour it least, of those that the two crystals allow with the difference between the two mixed elements held as given. A relaxation has settled once its forces are under 0.12 eV/Å and the next step promises under 0.03 eV, or once they are under 0.35 eV/Å and two steps have gained under 0.03 eV.", "check_against_measurements": {"summary": "This method failed its comparison with measurements on such contacts. Against 47 published barriers of cleanly laid contacts on III–V crystals, nearly all pure metals and two on an antimony-covered face, it was 0.30 eV off (root mean square), and 0.19 eV too low on average. The difference between two contacts on one crystal was 0.22 eV off, which is worse than the 0.17 eV of predicting none, though the difference between two semiconductors under one metal did beat that. These compounds, the ordered alloys and interface energies are unchecked. So these values are this method's, and aren't known to be a real contact's.", "properties": {}}, "notes": ["every interface is clean and at 0 K; the search lets the outer 3 to 4 Å of each crystal mix, which for a reactive metal can take up most or all of the contact, as that may be only 11 Å thick", "the search is short and can miss the lowest arrangement, and the barriers have no image lowering or band bending", "the k-mesh is shifted to leave out the zone's centre, so states at a band's very edge aren't sampled; a negative barrier means that the Fermi level lies in the band, and its size is rough", "VASP supplied the band edges' small steps from the k-mesh to the true extrema, and the spin–orbit shift", "the two mixed elements' chemical potentials differ as the energies of formation of InP and GaP do, or as nearly as the contact allows", "InGaP₂ is an ordered crystal, which stands for the alloy with equal parts"], "electron_barrier_eV": 0.55, "hole_barrier_eV": 1.18, "hse06_band_gap_eV": 1.73, "interface_energy_J_per_m2": 0.56, "interface_energy_with_no_reservoir_J_per_m2": 0.65, "values_are": "means over the cells", "cells_without_a_result": 0, "barrier_standard_error_eV": 0.3, "barrier_standard_error_is": "from these cells' scatter", "chemical_potentials_against_the_elements_eV": {"In": -0.35, "Ga": -0.64, "P": -0.35, "Ru": -0.49}, "cells": [{"contact_face": "(001)", "contact_strains_percent": [3.7, -2.2], "area_angstrom2": 45.7, "formula": "Ga12In14P42Ru32", "electron_barrier_eV": 0.25, "hole_barrier_eV": 1.48, "interface_energy_J_per_m2": 0.38, "k_mesh": [4, 4, 1], "largest_force_eV_per_angstrom": 0.098, "relaxation_settled": true, "thickest_mixed_layer_angstrom": 0.0, "contact_atoms": 48, "contact_atoms_over_3.6_angstrom_from_the_semiconductors": 24, "structure_from_the_learned_potential": {"lattice_angstrom": [[4.002, 5.714, 0.0], [-4.002, 5.714, 0.0], [-0.023, 2.855, 39.612]], "species": ["Ru", "Ru", "P", "P", "Ru", "Ru", "P", "P", "Ru", "Ru", "Ru", "Ru", "P", "P", "In", "In", "P", "P", "Ga", "Ga", "In", "In", "P", "P", "Ga", "P", "Ga", "P", "P", "In", "P", "In", "Ga", "P", "Ga", "P", "P", "In", "P", "In", "Ga", "P", "Ga", "P", "P", "In", "P", "In", "Ga", "P", "Ga", "P", "P", "P", "In", "In", "Ga", "Ga", "P", "P", "In", "In", "P", "P", "Ru", "Ru", "Ru", "Ru", "P", "P", "Ru", "Ru", "P", "P", "Ru", "Ru", "Ru", "Ru", "P", "P", "Ru", "Ru", "Ru", "Ru", "P", "P", "Ru", "Ru", "Ru", "Ru", "P", "P", "Ru", "Ru", "Ru", "Ru", "P", "P", "Ru", "Ru"], "cartesian_positions_angstrom": [[0.01, 10.952, -15.681], [0.01, 5.239, -15.681], [-1.989, 3.851, -15.404], [2.013, 3.851, -15.404], [-1.988, 7.348, -15.167], [2.014, 7.348, -15.167], [0.007, 6.571, -13.856], [0.007, 0.858, -13.856], [0.01, 8.843, -13.832], [0.01, 3.129, -13.832], [2.011, 5.164, -13.551], [-1.991, 5.164, -13.551], [0.008, 10.542, -12.225], [0.008, 4.828, -12.225], [-1.991, 8.131, -12.21], [2.011, 8.131, -12.21], [-1.993, 7.005, -9.977], [2.009, 7.005, -9.977], [0.007, 5.69, -9.983], [0.007, 11.403, -9.983], [2.006, 8.577, -7.986], [-1.996, 8.577, -7.986], [0.005, 10.111, -8.007], [0.005, 4.398, -8.007], [4.002, 5.714, -6.003], [-2.001, 7.021, -6.003], [-0.0, 5.714, -6.003], [2.001, 7.021, -6.003], [-0.0, 10.119, -4.002], [2.001, 2.857, -4.002], [-0.0, 4.406, -4.002], [-2.001, 2.857, -4.002], [4.002, 5.714, -2.001], [-2.001, 7.021, -2.001], [-0.0, 5.714, -2.001], [2.001, 7.021, -2.001], [-0.0, 10.119, 0.0], [2.001, 2.857, 0.0], [-0.0, 4.406, 0.0], [-2.001, 2.857, 0.0], [4.002, 5.714, 2.001], [-2.001, 7.021, 2.001], [-0.0, 5.714, 2.001], [2.001, 7.021, 2.001], [-0.0, 10.119, 4.002], [2.001, 2.857, 4.002], [-0.0, 4.406, 4.002], [-2.001, 2.857, 4.002], [4.002, 5.714, 6.003], [-2.001, 7.021, 6.003], [-0.0, 5.714, 6.003], [2.001, 7.021, 6.003], [-0.004, 10.109, 8.005], [-0.004, 4.396, 8.005], [-2.005, 8.576, 7.987], [1.997, 8.576, 7.987], [-0.006, 11.397, 9.986], [-0.006, 5.684, 9.986], [1.995, 6.998, 9.975], [-2.007, 6.998, 9.975], [-2.012, 8.121, 12.211], [1.99, 8.12, 12.211], [-0.012, 10.541, 12.23], [-0.012, 4.828, 12.23], [-2.013, 5.162, 13.555], [1.99, 5.162, 13.555], [-0.009, 8.842, 13.834], [-0.009, 3.128, 13.834], [-0.012, 0.854, 13.862], [-0.012, 6.568, 13.862], [-2.011, 7.344, 15.17], [1.991, 7.344, 15.17], [-2.009, 3.846, 15.405], [1.993, 3.846, 15.405], [-0.01, 10.951, 15.691], [-0.01, 5.237, 15.691], [-0.01, 8.275, 16.955], [-0.01, 2.562, 16.955], [1.99, 6.78, 17.348], [-2.012, 6.78, 17.348], [1.99, 4.539, 17.554], [-2.012, 4.539, 17.554], [-0.011, 0.403, 18.629], [-0.011, 6.117, 18.629], [-0.011, 9.586, 18.816], [-0.011, 3.872, 18.816], [1.991, 8.111, 19.176], [-2.011, 8.111, 19.176], [1.992, 5.25, 20.437], [-2.01, 5.25, 20.437], [-0.01, 1.01, 20.8], [-0.01, 6.724, 20.8], [-0.01, 8.969, 20.985], [-0.01, 3.256, 20.985], [1.991, 7.392, 22.061], [-2.011, 7.392, 22.061], [1.991, 3.918, 22.265], [-2.011, 3.919, 22.265], [-0.009, 11.123, 22.658], [-0.009, 5.41, 22.658]]}, "structure_relaxed_in_r2scan": {"lattice_angstrom": [[4.002, 5.714, 0.0], [-4.002, 5.714, 0.0], [-0.015, 2.813, 39.766]], "species": ["Ru", "Ru", "P", "P", "Ru", "Ru", "P", "P", "Ru", "Ru", "Ru", "Ru", "P", "P", "In", "In", "P", "P", "Ga", "Ga", "In", "In", "P", "P", "Ga", "P", "Ga", "P", "P", "In", "P", "In", "Ga", "P", "Ga", "P", "P", "In", "P", "In", "Ga", "P", "Ga", "P", "P", "In", "P", "In", "Ga", "P", "Ga", "P", "P", "P", "In", "In", "Ga", "Ga", "P", "P", "In", "In", "P", "P", "Ru", "Ru", "Ru", "Ru", "P", "P", "Ru", "Ru", "P", "P", "Ru", "Ru", "Ru", "Ru", "P", "P", "Ru", "Ru", "Ru", "Ru", "P", "P", "Ru", "Ru", "Ru", "Ru", "P", "P", "Ru", "Ru", "Ru", "Ru", "P", "P", "Ru", "Ru"], "cartesian_positions_angstrom": [[0.009, 10.909, -15.677], [0.009, 5.196, -15.677], [-1.992, 3.87, -15.49], [2.01, 3.87, -15.49], [-1.992, 7.365, -15.177], [2.01, 7.365, -15.177], [0.008, 6.625, -13.947], [0.008, 0.911, -13.947], [0.008, 8.879, -13.816], [0.008, 3.166, -13.816], [2.01, 5.136, -13.539], [-1.992, 5.136, -13.539], [0.009, 10.589, -12.254], [0.009, 4.876, -12.254], [-1.993, 8.119, -12.221], [2.009, 8.119, -12.221], [-1.995, 6.996, -9.978], [2.007, 6.996, -9.978], [0.006, 5.683, -9.976], [0.006, 11.396, -9.976], [2.004, 8.568, -8.004], [-1.998, 8.568, -8.004], [0.003, 10.107, -7.986], [0.003, 4.394, -7.986], [4.002, 5.714, -6.003], [-2.001, 7.021, -6.003], [0.0, 5.714, -6.003], [2.001, 7.021, -6.003], [0.0, 10.119, -4.002], [2.001, 2.857, -4.002], [0.0, 4.406, -4.002], [-2.001, 2.857, -4.002], [4.002, 5.714, -2.001], [-2.001, 7.021, -2.001], [0.0, 5.714, -2.001], [2.001, 7.021, -2.001], [0.0, 10.119, 0.0], [2.001, 2.857, 0.0], [0.0, 4.406, 0.0], [-2.001, 2.857, 0.0], [4.002, 5.714, 2.001], [-2.001, 7.021, 2.001], [0.0, 5.714, 2.001], [2.001, 7.021, 2.001], [0.0, 10.119, 4.002], [2.001, 2.857, 4.002], [0.0, 4.406, 4.002], [-2.001, 2.857, 4.002], [4.002, 5.714, 6.003], [-2.001, 7.021, 6.003], [0.0, 5.714, 6.003], [2.001, 7.021, 6.003], [-0.002, 10.102, 7.98], [-0.002, 4.388, 7.98], [-2.003, 8.565, 8.002], [1.999, 8.565, 8.002], [-0.004, 11.388, 9.969], [-0.004, 5.675, 9.969], [1.997, 6.986, 9.969], [-2.005, 6.986, 9.969], [-2.006, 8.113, 12.205], [1.996, 8.113, 12.205], [-0.005, 10.573, 12.24], [-0.005, 4.859, 12.24], [-2.006, 5.108, 13.52], [1.996, 5.108, 13.52], [-0.005, 8.858, 13.802], [-0.005, 3.144, 13.802], [-0.006, 0.889, 13.926], [-0.006, 6.603, 13.926], [-2.007, 7.338, 15.153], [1.996, 7.338, 15.153], [-2.007, 3.842, 15.465], [1.995, 3.842, 15.465], [-0.006, 10.892, 15.662], [-0.006, 5.178, 15.661], [-0.006, 8.292, 17.068], [-0.006, 2.579, 17.068], [1.995, 6.804, 17.359], [-2.007, 6.804, 17.359], [1.995, 4.565, 17.597], [-2.007, 4.565, 17.597], [-0.006, 0.44, 18.674], [-0.006, 6.154, 18.674], [-0.006, 9.624, 18.9], [-0.006, 3.91, 18.9], [1.994, 8.152, 19.186], [-2.008, 8.152, 19.186], [1.994, 5.284, 20.553], [-2.008, 5.284, 20.553], [-0.007, 1.048, 20.84], [-0.007, 6.761, 20.84], [-0.007, 9.004, 21.064], [-0.007, 3.291, 21.064], [1.994, 7.414, 22.142], [-2.008, 7.414, 22.142], [1.994, 3.937, 22.381], [-2.008, 3.937, 22.381], [-0.007, 11.139, 22.669], [-0.007, 5.425, 22.669]]}}, {"contact_face": "(011)", "contact_strains_percent": [0.3, -2.2], "area_angstrom2": 45.7, "formula": "Ga12In14P42Ru26", "electron_barrier_eV": 0.86, "hole_barrier_eV": 0.88, "interface_energy_J_per_m2": 0.73, "rough_electron_barriers_at_the_semiconductors_upper_and_lower_faces_from_the_field_in_its_middle_eV": [0.93, 0.78], "k_mesh": [6, 4, 1], "largest_force_eV_per_angstrom": 0.102, "relaxation_settled": true, "thickest_mixed_layer_angstrom": 0.0, "contact_atoms": 42, "contact_atoms_over_3.6_angstrom_from_the_semiconductors": 28, "structure_from_the_learned_potential": {"lattice_angstrom": [[0.0, 5.714, 0.0], [-8.004, 0.0, 0.0], [3.973, -1.748, 38.805]], "species": ["Ru", "Ru", "Ru", "Ru", "P", "Ru", "P", "Ru", "P", "P", "In", "In", "P", "P", "P", "P", "Ga", "Ga", "In", "In", "P", "P", "Ga", "P", "Ga", "P", "P", "In", "P", "In", "Ga", "P", "Ga", "P", "P", "In", "P", "In", "Ga", "P", "Ga", "P", "P", "In", "P", "In", "Ga", "P", "Ga", "P", "P", "P", "In", "In", "Ga", "Ga", "P", "P", "P", "In", "In", "P", "P", "Ru", "Ru", "P", "P", "Ru", "P", "Ru", "Ru", "Ru", "Ru", "Ru", "Ru", "Ru", "P", "P", "P", "P", "Ru", "Ru", "Ru", "Ru", "Ru", "Ru", "Ru", "Ru", "P", "P", "P", "P", "Ru", "Ru"], "cartesian_positions_angstrom": [[-4.59, 1.768, -16.103], [-0.535, 4.661, -15.809], [-3.466, 4.511, -15.611], [-7.526, 1.806, -15.594], [-1.898, 3.146, -14.818], [-5.986, 5.393, -14.769], [-5.863, 3.059, -14.675], [-2.044, 0.976, -14.489], [-0.101, 5.625, -13.768], [-3.916, 5.57, -13.633], [-2.012, 2.546, -12.165], [-5.985, 2.898, -12.106], [-0.101, 4.328, -11.915], [-3.881, 4.318, -11.804], [-6.002, 1.278, -10.111], [-1.984, 1.289, -9.97], [-0.012, 5.685, -9.97], [-3.976, 5.713, -9.917], [-6.003, 2.809, -8.055], [-1.993, 2.875, -8.002], [-7.98, 4.393, -7.987], [-4.018, 4.387, -7.967], [-4.002, 0.0, -6.003], [-6.003, 1.308, -6.003], [-0.0, 0.0, -6.003], [-2.001, 1.308, -6.003], [-4.002, 4.406, -4.002], [-6.003, 2.857, -4.002], [-0.0, 4.406, -4.002], [-2.001, 2.857, -4.002], [-4.002, 0.0, -2.001], [-6.003, 1.308, -2.001], [-0.0, 0.0, -2.001], [-2.001, 1.308, -2.001], [-4.002, 4.406, 0.0], [-6.003, 2.857, 0.0], [-0.0, 4.406, 0.0], [-2.001, 2.857, 0.0], [-4.002, 0.0, 2.001], [-6.003, 1.308, 2.001], [-0.0, 0.0, 2.001], [-2.001, 1.308, 2.001], [-4.002, 4.406, 4.002], [-6.003, 2.857, 4.002], [-0.0, 4.406, 4.002], [-2.001, 2.857, 4.002], [-4.002, 0.0, 6.003], [-6.003, 1.308, 6.003], [-0.0, 0.0, 6.003], [-2.001, 1.308, 6.003], [-8.003, 4.399, 7.962], [-4.013, 4.388, 8.019], [-2.002, 2.856, 8.012], [-6.014, 2.842, 8.019], [-8.002, 5.685, 9.952], [-3.995, 5.713, 10.0], [-2.008, 1.272, 9.987], [-5.994, 1.29, 10.024], [-0.08, 4.326, 11.855], [-2.021, 2.677, 12.08], [-6.073, 2.819, 12.065], [-4.22, 4.87, 12.249], [-4.341, 0.781, 13.795], [-3.975, 3.115, 13.856], [-0.112, 5.138, 14.0], [-0.369, 1.64, 13.963], [-2.231, 4.328, 14.845], [-6.226, 1.695, 14.886], [-6.334, 4.027, 14.89], [-2.305, 0.95, 15.048], [-4.583, 5.196, 15.721], [-0.59, 3.036, 15.816], [-3.962, 2.591, 16.472], [-7.944, 5.854, 16.543], [-6.363, 3.612, 17.202], [-2.336, 4.771, 17.208], [-2.158, 1.371, 17.308], [-6.112, 1.323, 17.253], [-4.426, 4.102, 18.322], [-0.417, 4.288, 18.329], [-0.283, 2.037, 18.41], [-4.271, 0.638, 18.374], [-6.792, 5.649, 19.199], [-2.77, 2.768, 19.205], [-5.715, 2.575, 19.739], [-1.691, 5.797, 19.83], [-0.206, 3.639, 20.632], [-4.21, 4.712, 20.638], [-4.036, 1.284, 20.694], [-8.006, 1.38, 20.775], [-6.233, 4.129, 21.77], [-2.238, 4.344, 21.779], [-2.196, 2.057, 21.787], [-6.044, 0.689, 21.816]]}, "structure_relaxed_in_r2scan": {"lattice_angstrom": [[0.0, 5.714, 0.0], [-8.004, 0.0, 0.0], [4.01, -1.819, 38.802]], "species": ["Ru", "Ru", "Ru", "Ru", "P", "Ru", "P", "Ru", "P", "P", "In", "In", "P", "P", "P", "P", "Ga", "Ga", "In", "In", "P", "P", "Ga", "P", "Ga", "P", "P", "In", "P", "In", "Ga", "P", "Ga", "P", "P", "In", "P", "In", "Ga", "P", "Ga", "P", "P", "In", "P", "In", "Ga", "P", "Ga", "P", "P", "P", "In", "In", "Ga", "Ga", "P", "P", "P", "In", "In", "P", "P", "Ru", "Ru", "P", "P", "Ru", "P", "Ru", "Ru", "Ru", "Ru", "Ru", "Ru", "Ru", "P", "P", "P", "P", "Ru", "Ru", "Ru", "Ru", "Ru", "Ru", "Ru", "Ru", "P", "P", "P", "P", "Ru", "Ru"], "cartesian_positions_angstrom": [[-4.552, 1.836, -16.092], [-0.544, 4.734, -15.832], [-3.49, 4.574, -15.591], [-7.556, 1.891, -15.586], [-1.88, 3.191, -14.854], [-5.997, 5.445, -14.807], [-5.851, 3.125, -14.668], [-2.039, 1.025, -14.46], [-0.066, 5.666, -13.771], [-3.974, 5.688, -13.628], [-2.031, 2.559, -12.14], [-5.982, 2.937, -12.089], [-0.118, 4.324, -11.931], [-3.883, 4.352, -11.845], [-6.006, 1.279, -10.119], [-1.995, 1.282, -9.966], [-0.014, 5.678, -9.985], [-3.987, 5.702, -9.924], [-6.009, 2.801, -8.06], [-1.993, 2.878, -8.003], [-7.979, 4.393, -7.99], [-4.025, 4.379, -7.967], [-4.002, 0.0, -6.003], [-6.003, 1.308, -6.003], [0.0, 0.0, -6.003], [-2.001, 1.308, -6.003], [-4.002, 4.406, -4.002], [-6.003, 2.857, -4.002], [0.0, 4.406, -4.002], [-2.001, 2.857, -4.002], [-4.002, 0.0, -2.001], [-6.003, 1.308, -2.001], [0.0, 0.0, -2.001], [-2.001, 1.308, -2.001], [-4.002, 4.406, 0.0], [-6.003, 2.857, 0.0], [0.0, 4.406, 0.0], [-2.001, 2.857, 0.0], [-4.002, 0.0, 2.001], [-6.003, 1.308, 2.001], [0.0, 0.0, 2.001], [-2.001, 1.308, 2.001], [-4.002, 4.406, 4.002], [-6.003, 2.857, 4.002], [0.0, 4.406, 4.002], [-2.001, 2.857, 4.002], [-4.002, 0.0, 6.003], [-6.003, 1.308, 6.003], [0.0, 0.0, 6.003], [-2.001, 1.308, 6.003], [-8.011, 4.4, 7.966], [-4.002, 4.396, 8.021], [-2.005, 2.85, 8.017], [-6.008, 2.862, 8.011], [-8.003, 5.713, 9.941], [-3.993, 5.719, 10.005], [-2.01, 1.299, 10.021], [-5.994, 1.298, 10.002], [-0.045, 4.394, 11.874], [-2.05, 2.805, 12.068], [-6.121, 2.742, 12.081], [-4.304, 4.846, 12.245], [-4.338, 0.795, 13.784], [-4.02, 3.141, 13.881], [-0.143, 5.129, 14.054], [-0.43, 1.647, 13.911], [-2.258, 4.32, 14.811], [-6.248, 1.676, 14.836], [-6.358, 4.007, 14.884], [-2.314, 0.914, 15.052], [-4.613, 5.216, 15.733], [-0.615, 3.019, 15.797], [-3.961, 2.57, 16.476], [-7.86, 5.833, 16.548], [-6.359, 3.612, 17.216], [-2.32, 4.788, 17.18], [-2.14, 1.373, 17.315], [-6.064, 1.332, 17.268], [-4.403, 4.101, 18.342], [-0.423, 4.273, 18.342], [-0.234, 2.015, 18.412], [-4.227, 0.646, 18.416], [-6.767, 5.594, 19.203], [-2.698, 2.815, 19.214], [-5.716, 2.62, 19.726], [-1.705, 5.804, 19.774], [-0.224, 3.612, 20.633], [-4.184, 4.715, 20.681], [-4.022, 1.303, 20.706], [-8.019, 1.337, 20.784], [-6.236, 4.119, 21.735], [-2.194, 4.358, 21.774], [-2.189, 2.05, 21.789], [-6.026, 0.691, 21.799]]}}], "notes_on_the_results": {"notes": ["the search could add or remove atoms at the chemical potentials given, as if from a reservoir, and the interface energy includes what that gained; had the two crystals been their only source, with pure elements left over or the alloy's proportions shifted, the same cells would give 0.65 J/m², or less if those elements reacted in turn"]}, "run_times": ["structure search with the learned potential PET-MAD, 3 runs (94 to 168 atoms): 619 to 869 s each on 16 vCPUs (AMD EPYC).", "r²SCAN relaxation of a contact's cell in our DFT code, 2 runs (94 to 100 atoms): 61 to 68 s each on 16 vCPUs (AMD EPYC).", "r²SCAN single point of a contact's cell in our DFT code, 2 runs (94 to 100 atoms): 29 to 55 s each on 16 vCPUs (AMD EPYC).", "r²SCAN single point of the bulk semiconductor in our DFT code (4 atoms): 4 s on 16 vCPUs (AMD EPYC).", "r²SCAN single points of the bulk references in our DFT code, 6 runs (1 to 12 atoms): 4 to 39 s each on 8 vCPUs (AMD EPYC, Intel Xeon)."]}